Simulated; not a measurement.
{"formula": "AsN2Se2", "space_group": "C2/m", "property": "electric field gradients and quadrupole couplings", "method": {"name": "r²SCAN+rVV10", "program": "dft", "known_error": "In our tests on 74 crystals, 83 quadrupole couplings of various elements lay typically 10% from the measured ones, and within 25% four times in five, though small ones can be far off."}, "notes": ["The gradients are for atoms at rest. Vzz is the tensor's principal value of largest size. A coupling is the size of eQVzz/h, for the isotope's tabulated quadrupole moment Q (Stone, IAEA, INDC(NDS)-0833, 2021)."], "caution": "Some of these results are doubtful; see the notes after them.", "structure": {"cell": {"a": 6.27, "b": 3.587, "c": 10.023, "beta": 96.21}, "sites": [["As", "2a", 0, 0, 0], ["N", "4i", 0.0501, 0, 0.4586], ["Se", "4i", 0.3602, 0, 0.1564]], "relaxed_in": "r²SCAN+rVV10", "starting_structure": "a calculated one from the Alexandria database"}, "values": {"sites": {"As": {"Vzz_1e21_V_per_m2": 2.25, "asymmetry": 0.26, "Vzz_axis": "at 55° to its shortest bond (to Se)", "isotope": "75As", "quadrupole_coupling_size_MHz": 16.9, "highest_NQR_line_MHz": 8.55}, "N": {"Vzz_1e21_V_per_m2": -11.4, "asymmetry": 0.01, "isotope": "14N", "quadrupole_coupling_size_MHz": 5.65, "highest_NQR_line_MHz": 4.25}, "Se": {"Vzz_1e21_V_per_m2": -3.02, "asymmetry": 0.02}}}, "ground_state": {"method": "r²SCAN+rVV10", "program": "dft", "energy_above_hull_meV_per_atom": 84, "magnetic_order": "none"}, "notes_on_the_results": {"notes": ["By Löwdin's projections, As's p orbital along the axis of Vzz holds 0.91 electrons, and the two across it 0.95 each on average. These counts move charge from anions to cations, so they compare only between sites with like neighbours, and to about 0.03 electron. In our tests an imbalance of under 0.2 electron followed the gradient poorly.", "At N and Se, a coarser mesh of k-points may change the gradient by up to a quarter, or by 0.04 × 10²¹ V/m² where it is small."]}, "run_times": {"this_property": ["r²SCAN+rVV10 single point with electric field gradients, 2 runs (5 atoms): 7 s (1,800 k-points) and 18 s (3,600 k-points) on 16 vCPUs (AMD EPYC).", "r²SCAN+rVV10 single point (5 atoms, 784 k-points): 9 s on 16 vCPUs (Intel Xeon).", "Together these used 9.1 vCPU-minutes."]}}